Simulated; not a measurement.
{"formula": "Dy2OS2", "space_group": "Pnma", "property": "point defect", "of": {"defect": "N on S's site", "site": ["S", "4c", 0.4004, 0.25, 0.0133]}, "method": {"name": "r²SCAN supercell at one k-point, searched from several starting structures in PBEsol, relaxed in VASP, given its energies by single points in our DFT code, corrected for its size, and set against HSE06's band edges", "program": "VASP 6.6.1 for the supercells' structures, with our DFT code for their energies, our DFT code for the band edges and the permittivity, and pydefect 0.10.1 for the correction", "known_error": "Twenty-four acceptors' levels were 0.26 eV from measured ones on average, and mostly too deep, and localised holes were up to 0.8 eV too deep; formation energies were 0.5 eV off for Schottky and Frenkel pairs, nearly all in halides, and a like calculation of neutral oxygen vacancies was 0.8 eV off. All those tests but the oxygen vacancies' had VASP's energies for the supercells, and not our DFT code's. The cells weren't relaxed again in our DFT code, which would usually change the energies only slightly. A capture's relaxation and emission peak are more sensitive to that."}, "notes": ["Charges from +1 to −1 were calculated, in a supercell of 80 atoms whose images lie 10.1 Å apart. There, at one mean-value k-point, away from Γ, VASP relaxed nine defect structures with PBEsol, and then, with r²SCAN, the best at each charge that the defect held. A relaxation stops, often at its first step in the second functional, once it is predicted to gain under 4 meV more in the first or 8 meV in the second, and that gain is counted. One that runs out of steps may have up to 50 meV left. The size correction (after Kumagai and Oba) uses a static permittivity of 15.3 to 18.1 by axis. Of two sites it is on the one that is lowest at a charge of −1, by 0.06 eV in PBEsol. Its other charges were started only there, and on another site its levels may differ.", "Aligned by the mean electrostatic potential, HSE06's valence-band top lies 0.41 eV below r²SCAN's, and its conduction-band bottom 0.14 eV above r²SCAN's, whose gap is 2.58 eV with the supercell's settings. The 4f electrons of Dy are held in the core, so any band edge, level or trapping that they would bring is left out. Unless it is said below, a deep level stays put while those edges move, so its depth changes by that edge's shift.", "N₂ and O₂ are taken as no richer than at 1000 K and 1 bar, and all else is at 0 K.", "The remaining notes are on the crystal's structure and ground state.", "Dy is calculated as trivalent, with its 4f electrons held in the core, so their moment and levels are left out. Its PAW file is pslibrary's, regenerated with an added f projector that was set by agreement with VASP.", "The gap in r²SCAN is usually too narrow, but the 4f levels that are left out, above all Pr's and Tb's, can really lie inside a wide gap, and make the real one narrower still."], "caution": "Some of these results are doubtful; see the notes after them.", "structure": {"cell": {"a": 15.536, "b": 3.796, "c": 6.727}, "sites": [["Dy", "4c", 0.0408, 0.25, 0.2054], ["Dy", "4c", 0.1645, 0.25, 0.7557], ["O", "4c", 0.0307, 0.25, 0.8689], ["S", "4c", 0.3187, 0.25, 0.5454], ["S", "4c", 0.4004, 0.25, 0.0133]], "relaxed_in": "r²SCAN", "starting_structure": "a measured one from the Crystallography Open Database"}, "values": {"host_band_gap_eV": 3.13, "stable_charges": [0, -1], "further_charges_may_be_stable": true, "transition_levels": [{"charges": "0/-1", "above_valence_band_eV": 0.77, "below_conduction_band_eV": 2.36, "kind": "hole localised at the defect"}], "formation_energy_with_fermi_level_at_valence_band_top_eV": {"+1": null, "0": 2.91, "-1": 3.69}, "formation_energy_with_fermi_level_in_mid_gap_eV": 2.12, "growth_for_these_energies": {"favours_the_defect": "most", "chemical_potentials_from_elements_at_0_K_eV": {"N": -1.03, "S": -1.95}, "in_equilibrium_with": ["the phases into which the crystal would decompose, in its place", "N₂ gas at 1000 K and 1 bar", "solid Dy₂S₃ (structure by analogy)", "solid Dy₄N₂S₃ (structure by analogy)"]}, "unpaired_electrons": {"0": 1, "-1": 0}, "capture_of_a_carrier": {"charge_before": 0, "captures": "electron", "zero_phonon_line_eV": 2.36, "relaxation_energy_eV": 0.72, "mean_phonon_energy_meV": 36, "huang_rhys_factor": 20.1, "classical_barrier_to_nonradiative_capture_eV": 0.94, "emission_peak_if_radiative_eV": 1.64, "emission_width_at_300_K_eV": 0.49}}, "ground_state": {"method": "r²SCAN", "program": "our DFT code", "energy_above_hull_meV_per_atom": 12, "magnetic_order_without_4f_moments": "none"}, "notes_on_the_results": {"notes": ["The formation energies and levels are from single points in our DFT code with r²SCAN, at the same k-point, on the structures that VASP relaxed: the perfect cell's and the defect's at charges of +1, 0 and −1, and also as the trapped hole distorts it. The elements' energies are our DFT code's too, as the chemical potentials are. The structures, the spins, the orbitals that decide which states count and the relaxation that follows a capture are VASP's. So are r²SCAN's own gap and band edges above. Our DFT code holds the 4f electrons of Dy in the core too, with an f projector that was set by agreement with VASP.", "At the level (0/−1) the hole is localised on a single N (one with 5 Dy neighbours). Its energy is taken from the orbital that it empties, in the distorted cell with that orbital filled, since r²SCAN would spread it out, and moves with the valence-band top from r²SCAN to HSE06. It isn't known whether the defect can turn positive, since no starting structure put a second hole into the first one's distortion.", "At a charge of −1, it has 3 Dy at 2.18 to 2.31 Å and 2 O at 2.93 Å, where S had 5 Dy at 2.70 to 2.95 Å and 3 O at 3.24 to 3.27 Å (of which 2 Dy are now 3.28 Å away and 1 O is now 3.59 Å away), and lies 0.5 Å off the site. At a charge of 0 the defect has the localised hole. 51% of its orbital is on one N, with 29% in all on three Dy nearby. The N's 5 bonds to Dy, of 2.18 to 3.28 Å, change by between −0.05 and +0.13 Å.", "These energies put the crystal 12 meV per atom above its competing phases of other formulas, which is within the functional's error, so it is taken as level with them, which narrows the chemical potentials' range or fixes them.", "At a charge of 0 the defect can capture an electron from the conduction-band bottom, which frees 2.36 eV. The atoms then move, by 3.4 amu^½ Å in mass-weighted distance, and give 0.72 eV to phonons, so the emission peaks at 1.64 eV. Of that relaxation, 0.18 eV is the correction for the cell's size, mostly for the ions' polarisation beyond it. The motion and its forces are only those within the cell. By the forces that set off that motion, the phonons' mean energy is 36 meV, and so the Huang–Rhys factor is 20. That makes the band 0.38 eV wide at half its height in the cold, and 0.49 eV at 300 K. The two states' parabolas cross 0.94 eV up, which is the classical barrier to capture without light. Any error in HSE06's gap passes into these energies. Stiff modes rule the phonons' mean energy, so the Huang–Rhys factor is a lower bound. In our tests in GaN, this method's emission peaks were 0.15 to 0.9 eV too low.", "At a charge of +1, where it isn't stable, the last carriers may be the band's own, which only so small a cell holds near the defect. Only the nearest neighbours are listed, so longer bonds may be left out. HSE06 often makes so wide a gap too narrow, by a few tenths of an eV or, in the widest, by over 2 eV, so levels may lie further from one edge or both than is given, and one just inside the true gap may be missed. The edges' error also passes into the formation energies of charged states, and of those with a shallow or localised carrier.", "Another form of this crystal is 3 meV per atom lower, so this one may be unstable to a distortion that this supercell can't hold.", "With two or more holes, this defect may have a lower structure than the search found, since the atoms around it can then bond or move in more ways than were tried. So the values that this is likeliest to change aren't given, and the others are for the structures that were found."]}, "run_times": {"this_property": ["Our DFT code, r²SCAN single point (20 atoms, 24 k-points): 19 s on 4 vCPUs (Intel Xeon).", "Our DFT code, HSE06 single point (20 atoms, 24 k-points): 2.0 min on 16 vCPUs (AMD EPYC).", "Our DFT code, r²SCAN single point with band energies (20 atoms, 64 k-points, bands at 4 k-points): 28 s on 4 vCPUs (Intel Xeon).", "Our DFT code, r²SCAN DFPT Γ-point phonons, permittivity and Born charges with their ground state (20 atoms, 40 k-points, 384-point k-mesh for the field's response in a reduced basis): 12 min on 16 vCPUs (AMD EPYC).", "pydefect, finite-size charge corrections, 19 runs: 1 to 4 s each on 4 vCPUs, summing to 44 s.", "Our DFT code, r²SCAN single point, 5 runs (80 atoms, 1 k-point): from 28 s (charged cell) to 71 s (spin-polarised) on 16 vCPUs (Intel Xeon), summing to 3.3 min.", "Our DFT code, r²SCAN single point with band energies (20 atoms, 64 k-points, bands at 14 k-points): 18 s on 16 vCPUs (Intel Xeon).", "Its runs, timed or not, include those on the perfect crystal, and any on an element, but not those behind its hull of competing phases."]}}